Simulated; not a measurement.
{"formula": "FeIn(AsO4)2", "space_group": "I-4m2", "property": "magnetic ordering temperature, exchange couplings and magnons", "method": {"name": "r²SCAN+U (U = 2.5 eV on Fe) fit to collinear orders' energies, with a classical Monte Carlo", "program": "The DFT code and UppASD 6.0.2", "known_error": "On oxides and fluorides with a U it was mostly too low, and came within a quarter of the measured ordering temperature for 7 of 9 in our first test but only 1 of 11 in a second, where it gave 0.1 to 2 times the measured one, and it was far too high for a ferromagnetic iodide."}, "notes": ["The couplings are from the energies of collinear orders, with the relaxed crystal held. 6 runs were made, in cells of up to 24 atoms. The k-meshes have 32 to 36 points.", "They are fitted to E = −Σ J e·e over pairs of unit vectors, so a positive J favours parallel spins. There are 3 couplings, out to 6.7 Å, which take in those of longer bonds. They have as many terms as there are energies, so nothing tests the fit.", "The magnons are from linear spin-wave theory without anisotropy.", "The Curie–Weiss temperature is much rougher than an ordering temperature, and can have the wrong sign where couplings compete.", "A coupling's neighbours are the number of such pairs that an atom of its first site has, on average.", "With the same couplings, quantum spins S would have mean-field and Curie–Weiss temperatures (S + 1)/S times as large as these classical ones.", "With a U the couplings and magnons may still be too strong. Classical spins order too low, which can hide that in the temperature.", "The remaining notes are on the crystal's structure and ground state.", "In our tests on oxides, the gap in r²SCAN with a U missed measured ones by 0.5 eV on average, and was about as often too wide as too narrow.", "r²SCAN+U can choose the wrong magnetic order, or give one to a crystal that really has none."], "structure": {"cell": {"a": 6.682, "c": 6.151}, "sites": [["Fe", "2a", 0, 0, 0], ["In", "2c", 0, 0.5, 0.25], ["As", "2b", 0, 0, 0.5], ["As", "2d", 0, 0.5, 0.75], ["O", "8i", 0.1832, 0, 0.6878], ["O", "8i", 0.3087, 0, 0.0694]], "relaxed_in": "r²SCAN+U (U = 2.5 eV on Fe)", "starting_structure": "a calculated one from the Alexandria database"}, "values": {"neel_temperature_K": 47, "mean_field_temperature_K": 80, "curie_weiss_temperature_K": -78, "model_keeps_the_order": true, "magnon_bandwidth_meV": 8.6, "fastest_magnon_speed_km_per_s": 5.9, "slowest_magnon_speed_km_per_s": 1.3, "mean_spins_with_what_they_induce_μB": {"Fe": 5.0}, "chief_couplings": [{"pair": "Fe–Fe", "distance_Å": 5.64, "neighbours": 8, "spins": "half opposed", "J_meV": -0.09}, {"pair": "Fe–Fe", "distance_Å": 6.15, "neighbours": 2, "spins": "parallel", "J_meV": 0.31}, {"pair": "Fe–Fe", "distance_Å": 6.68, "neighbours": 4, "spins": "opposed", "J_meV": -5.04}]}, "ground_state": {"method": "r²SCAN+U", "program": "dft", "energy_above_hull_meV_per_atom": 75, "magnetic_order": "antiferromagnetic"}, "notes_on_the_results": {"notes": ["All of one atom's couplings add up to: Fe +20.8 meV. In such a sum each counts as positive where it favours this order. In the model, parallel spins lie 21 meV per spin above this order, with the structure held.", "In the model this order is stable against every small turn, so no spiral, canting or other order lies lower."]}, "run_times": {"this_property": ["r²SCAN+U single point, 6 runs (24 atoms, spin-polarised): from 16 s to 25 s (both of those: 32 k-points) on 4 vCPUs (AMD EPYC), summing to 2.1 min.", "UppASD, classical Heisenberg Monte Carlo temperature scan with the model's ground state and spin waves (2 spins and 14 couplings per cell, supercells of some thousands of spins): 22 s on 16 vCPUs (AMD EPYC).", "Together these used 14 vCPU-minutes."]}}